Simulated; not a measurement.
{"formula": "KLaSe4", "space_group": "P4/nbm", "property": "band gap", "method": {"name": "HSE06, without phonons or spin–orbit coupling, but for the values that name the coupling", "program": "dft", "known_error": "In our tests on 150 semiconductors to which it gave 1 to 4 eV, HSE06 missed the measured gap by 0.3 eV on average, and was up to about 1 eV too narrow in ionic ones."}, "notes": ["HSE06's band edges were sought on its k-mesh, at points where the ground state's bands lie at or near their edges, and where its own levels pointed to a narrower gap. So a place that symmetry doesn't fix is usually taken from those bands, and is only rough.", "Coordinates of k are in the reciprocal axes of the conventional cell."], "structure": {"origin_choice": 2, "cell": {"a": 6.412, "c": 8.3}, "sites": [["K", "2a", 0.25, 0.25, 0], ["La", "2b", 0.25, 0.25, 0.5], ["Se", "8m", 0.118, 0.882, 0.2787]], "relaxed_in": "r²SCAN+rVV10", "starting_structure": "a calculated one, made by putting other elements into a structure from the Materials Project or the Crystallography Open Database and relaxing it with the learned potential PET-OMat"}, "values": {"band_gap_eV": 1.57, "gap_type": "indirect", "valence_top_at": "Γ", "conduction_bottom_at": "near k = (0.27, 0.27, 0.04)", "least_direct_gap_eV": 2.25, "least_direct_gap_at": "near k = (0.27, 0.27, 0.04)", "band_gap_with_spin_orbit_eV": 1.56}, "ground_state": {"method": "r²SCAN+rVV10", "program": "dft", "energy_above_hull_meV_per_atom": 5, "band_gap_eV": 1.11, "magnetic_order": "none"}, "notes_on_the_results": {"notes": ["The gap with spin–orbit coupling is HSE06's, less the 0.01 eV that the coupling takes from the gap in r²SCAN on this structure."]}, "run_times": {"this_property": ["HSE06 single point with band energies (12 atoms, 54 k-points, bands at 5 k-points): 27 s on 16 vCPUs (AMD EPYC).", "r²SCAN single point, 2 runs (12 atoms): 7 s (36 k-points) and 10 s (108 k-points) on 4 vCPUs.", "r²SCAN single point with band energies, 3 runs (12 atoms, 36 k-points): from 11 s (bands at 15 k-points) to 19 s (bands at 43 k-points) on 4 vCPUs (AMD EPYC), summing to 45 s.", "r²SCAN+SOC single point with band energies (12 atoms, 36 k-points, with a search for the band edges over many further k-points): 12 s on 16 vCPUs (AMD EPYC).", "Together these used 15 vCPU-minutes.", "Of these, the runs added for a study of the band edges with spin–orbit coupling (methods run: r²SCAN, r²SCAN+SOC) used 7.3 vCPU-minutes.", "A calculation may also rest on runs that weren't added for it."]}}